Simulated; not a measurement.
{"formula": "SrSe", "space_group": "R3m", "property": "spin–orbit splittings at the band edges", "method": {"name": "r²SCAN with spin–orbit coupling", "program": "dft", "known_error": "In our tests on 11 semiconductors with no atom heavier than tellurium, r²SCAN's split-off energies were typically 5% under the measured ones (in Carrier and Wei, arXiv:cond-mat/0403409), while its gaps are usually too narrow, and its spin splittings have had only one test against measurement (Sakano et al., arXiv:1205.3005)."}, "notes": ["The bands, and so the gap, were made self-consistent with spin–orbit coupling, with no atom moved.", "Coordinates of k are in the reciprocal axes of the conventional cell.", "The remaining notes are on the crystal's structure and ground state.", "The gap in r²SCAN+rVV10 is typically 20 to 30% too narrow, by our tests."], "caution": "Some of these results are doubtful; see the notes after them.", "structure": {"cell": {"a": 4.324, "c": 22.713}, "sites": [["Sr", "3a", 0, 0, 0], ["Sr", "3a", 0, 0, 0.1693], ["Se", "3a", 0, 0, 0.4165], ["Se", "3a", 0, 0, 0.5859]], "relaxed_in": "r²SCAN+rVV10", "starting_structure": "a calculated one from the Alexandria database"}, "values": {"r²SCAN_gap_without_the_coupling_eV": 2.73, "r²SCAN_gap_with_the_coupling_eV": 2.67, "valence_top_at": "Γ", "conduction_bottom_at": "zone-boundary point k = (0, 0.5, 1)", "valence_spin_splitting_meV": 0, "valence_spin_splitting_coefficient_α_eV_Å": 0.07, "conduction_spin_splitting_meV": 0, "conduction_spin_splitting_coefficient_α_eV_Å": "under 0.05"}, "measured": ["Measured on SrSe (NaCl structure, Fm-3m): band gap 3.81 eV (2 K, indirect, X-Gamma).", "Measured on SrSe (NaCl type, Fm-3m): band gap 3.81 eV (single crystal, 2 K, indirect, X conduction band to Γ valence band).", "Measured on SrSe (NaCl type, Fm-3m): optical gap 3.73 eV (300 K, absorption edge)."], "ground_state": {"method": "r²SCAN+rVV10", "program": "dft", "energy_above_hull_meV_per_atom": 101, "magnetic_order": "none"}, "notes_on_the_results": {"notes": ["Without the coupling, the valence edge at Γ has three levels within 309 meV. With it, the second pair of levels there lies 255 meV lower than the first, and the third 542 meV lower. The closest fit to one threefold level has a split-off energy of 350 meV. That doesn't count as a value, since levels so far apart may be unrelated, and fit by chance.", "Without the coupling, the conduction edge isn't a threefold level that lies clear of the other bands, so it gets no split-off energy.", "Spins at the valence edge: the band's two branches lie within 1 meV of each other. Near Γ they part by 2αk, with a linear coefficient α of 0.07 eV Å across [0 0 1] and next to nothing along it. The spins circle round the point at right angles to k, in Rashba's pattern. Their component along any one axis makes up at most 50% of their squared length, with each direction of k weighted by its splitting squared. Rashba's pattern makes up 100% of the spins' squared length, with the same weights.", "Spins at the conduction edge: the band's two branches lie within 1 meV of each other. Near the zone-boundary point k = (0, 0.5, 1) they have no splitting that is linear in k, or one with a coefficient under 0.05 eV Å. The fit gives about 0.041, which is too small to be resolved here.", "The remaining notes are on the crystal's structure and ground state.", "The crystal lies 101 meV per atom above another structure of this formula, a measured one (COD 9008729) in space group Fm-3m."]}, "run_times": {"this_property": ["r²SCAN single point, 2 runs (4 atoms): 6 s (81 k-points) and 11 s (392 k-points) on 4 vCPUs (Intel Xeon).", "r²SCAN single point with band energies, 2 runs (4 atoms, 81 k-points): 7 s (bands at 8 k-points) and 12 s (bands at 68 k-points) on 4 vCPUs (Intel Xeon).", "r²SCAN+SOC single point with band energies (4 atoms, 81 k-points, with a search for the band edges over many further k-points): 15 s on 16 vCPUs (Intel Xeon).", "Together these used 6.4 vCPU-minutes."]}}